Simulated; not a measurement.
{"formula": "DyBi", "space_group": "Fm-3m", "property": "relaxed structure and formation energy", "method": {"name": "r²SCAN+rVV10", "program": "our DFT code", "known_error": "On compounds with a large volume per atom in our tests, it missed measured formation enthalpies by 0.06 eV per atom and volumes by 1.7% on average. Its competing phases and elements may have used one too. Put on one zero, their energies agreed within 0.13 meV per atom in nine of ten, but about one magnetic run in fifty ended in another state."}, "notes": ["A learned potential took the relaxation's first steps, and DFT finished it. No distortion of lower symmetry was looked for, except any that an order of spins or orbitals brings, so the crystal may be unstable against one.", "The values with spin–orbit coupling rest on a further run, with no atom moved. All the others leave it out. In our tests on four compounds of Pb, formation energies lay 0.12 eV per atom below measured enthalpies on average without the coupling, and 0.03 below with it. The coupling's change in the states at the Fermi level is from a coarse mesh of k-points, which in our tests left it up to 0.06 per eV per atom off.", "The hull is built from a list of measured and predicted phases of these elements, in the same method. Most of those were relaxed by a learned potential and then loosely by DFT, which in a few left the potential's cell as it was.", "The states at the Fermi level are averaged over about 0.1 eV.", "Our list of phases has no other structure of this formula, so none was compared.", "Dy is calculated as trivalent, with its 4f electrons held in the core, so their moment and levels are left out. Its PAW file is pslibrary's, regenerated with an added f projector that was set by agreement with VASP.", "Its values with spin–orbit coupling are our DFT code's without it, plus the changes that VASP finds in r²SCAN, since our DFT code can't add it with our PAW files that hold 4f electrons in the core."], "values": {"formation_energy_eV_per_atom": -1.117, "energy_above_hull_meV_per_atom": 0, "band_gap_eV": 0.0, "states_at_fermi_level_per_eV_per_atom": 0.12, "unenhanced_sommerfeld_coefficient_mJ_per_K2_per_mol_of_atoms": 0.28, "density_g_per_cm3": 10.03, "volume_Å3_per_atom": 30.74, "magnetic_order_without_4f_moments": "none", "formation_energy_with_spin_orbit_eV_per_atom": -1.096, "band_gap_with_spin_orbit_eV": 0.0, "states_at_fermi_level_with_spin_orbit_per_eV_per_atom": 0.15, "dimensions_of_bonding": 3, "is_polar": false, "nearest_neighbours_Å": {"Dy–Bi": 3.13}, "neighbours": {"Dy": "6 Bi at 3.13 Å [octahedron]", "Bi": "6 Dy at 3.13 Å [octahedron]"}, "lowest_mixture_of_other_formulas": [{"formula": "Dy4Bi3", "space_group": "I-43d", "share_of_atoms": 0.7, "formation_energy_eV_per_atom": -0.93, "structure_is_by_analogy": true}, {"formula": "DyBi2", "space_group": "Pnma", "share_of_atoms": 0.3, "formation_energy_eV_per_atom": -0.673, "structure_is_from": "Alexandria"}], "energy_above_that_mixture_meV_per_atom": -264}, "measured": ["The measured magnetic order is antiferromagnetic, in a type-II pattern, by neutron diffraction, at low temperature (quoted by Kushnirenko et al., arXiv:2406.12039, 2024). The calculation holds the 4f electrons of Dy in the core, and so leaves out their moments.", "The measured Néel temperature is 11 K, from the magnetic susceptibility, on a single crystal (Kushnirenko et al., arXiv:2406.12039, 2024). The calculation holds the 4f electrons of Dy in the core, and so leaves out their moments.", "The measured resistivity is 40.2 μΩ cm, at 300 K, by a four-probe method, on a single crystal (Nowakowska et al., arXiv:2401.02294, 2024).", "A real order can be non-collinear, or repeat over a longer distance than any of the few arrangements that are calculated.", "Measured: band gap 0 eV (metallic, no gap).", "Measured: formation enthalpy -45 kcal/mol, or -0.976 eV/atom (NaCl type).", "Measured: formation enthalpy -45 kcal/mol (NaCl type)."], "structure": {"cell": {"a": 6.265}, "sites": [["Dy", "4a", 0, 0, 0], ["Bi", "4b", 0.5, 0.5, 0.5]], "relaxed_in": "r²SCAN+rVV10", "before_relaxation": {"source": "a calculated one from the Materials Project", "space_group": "Fm-3m", "cell": {"a": 6.309}, "sites": [["Dy", "4a", 0, 0, 0], ["Bi", "4b", 0.5, 0.5, 0.5]]}}, "notes_on_the_results": {"notes": ["The formation energy is relative to hcp Dy (with weak ferromagnetic 5d moments in r²SCAN+rVV10; another order or stacking of that metal may lie slightly lower) and rhombohedral Bi.", "The relaxed crystal is itself among the listed phases, one from the Materials Project, and the Materials Project or the COD lists a sample in its space group.", "Formation energies here have false steps from one lanthanide to the next. The energy above the hull mostly cancels these steps. These calculations overstate the lanthanides' contraction. In our r²SCAN tests against measured cells, insulators' volumes were typically 2% too large with Pr or Nd and 1 to 2% too small with Dy to Tm, against 0.5% too large with Y, La or Lu.", "No lower state came from starting with parallel spins.", "Its electrons could fill whole bands, but these overlap the next by at least 1.09 eV.", "In r²SCAN+rVV10 the crystal came out without moments, but a metal with much Dy can have a lower state with weak 5d moments, as the element has. Its formation energy, and any height above the hull, would then be slightly too high."]}, "run_times": {"relaxation_and_ground_state": ["The learned potential PET-OMat, first guess at the structure, which DFT may not use (2 atoms): 9 s on 4 vCPUs (Intel Xeon).", "Our DFT code, r²SCAN+rVV10 single point, 4 runs (2 atoms): from 5 s (1,024 k-points, light settings) to 6 s (1,024 k-points, spin-polarised, light settings) on 4 vCPUs (AMD EPYC), summing to 22 s.", "Our DFT code, r²SCAN+rVV10 relaxation, 2 runs (2 atoms): 7 s (11×11×11 k-mesh, 4 steps) and 12 s (15×15×15 k-mesh, 6 steps) on 4 vCPUs (AMD EPYC).", "Our DFT code, r²SCAN+rVV10 single point with band energies (2 atoms, 9×9×9 k-mesh, bands at 132 k-points): 6 s on 4 vCPUs (AMD EPYC)."]}}